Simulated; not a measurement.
{"formula": "Ba2Sr3In6", "space_group": "P-6m2", "property": "relaxed structure and formation energy", "method": {"name": "r²SCAN", "program": "dft", "known_error": "On alloys and other crystals with few anions or none in our tests, it missed measured formation enthalpies by 0.05 eV per atom and volumes by 1.5% on average. Its competing phases and elements may have used any of our builds. Put on one zero, their energies agreed within 0.13 meV per atom in nine of ten, but about one magnetic run in fifty ended in another state."}, "notes": ["A learned potential took the relaxation's first steps, and DFT finished it. No distortion of lower symmetry was looked for, except any that an order of spins or orbitals brings, so the crystal may be unstable against one.", "The hull is built from a list of measured and predicted phases of these elements, in the same method. Most of those were relaxed by a learned potential and then loosely by DFT, which in a few left the potential's cell as it was.", "The states at the Fermi level are averaged over about 0.1 eV.", "A label such as Sr1 counts that element's sites, in the structure's order.", "The formation energy is relative to bcc Ba, fcc Sr (ferromagnetic in r²SCAN, unlike the real metal; the moments lower that metal by about 8 meV per Sr atom) and tetragonal In.", "Our list of phases has no other structure of this formula, so none was compared."], "structure": {"cell": {"a": 6.225, "c": 11.359}, "sites": [["Ba", "2g", 0, 0, 0.1935], ["Sr", "1c", "1/3", "2/3", 0], ["Sr", "2i", "2/3", "1/3", 0.3275], ["In", "1e", "2/3", "1/3", 0], ["In", "2h", "1/3", "2/3", 0.2934], ["In", "3k", 0.1597, 0.8403, 0.5]], "relaxed_in": "r²SCAN", "before_relaxation": {"source": "a calculated one from the Open Quantum Materials Database", "space_group": "P-6m2", "cell": {"a": 6.199, "c": 11.387}, "sites": [["Ba", "2g", 0, 0, 0.1899], ["Sr", "1c", "1/3", "2/3", 0], ["Sr", "2i", "2/3", "1/3", 0.3264], ["In", "1e", "2/3", "1/3", 0], ["In", "2h", "1/3", "2/3", 0.2873], ["In", "3k", 0.161, 0.839, 0.5]]}}, "values": {"formation_energy_eV_per_atom": -0.527, "energy_above_hull_meV_per_atom": 65, "cohesive_energy_eV_per_atom": 2.69, "band_gap_eV": 0.0, "states_at_fermi_level_per_eV_per_atom": 0.52, "unenhanced_sommerfeld_coefficient_mJ_per_K2_per_mol_of_atoms": 1.22, "density_g_per_cm3": 5.34, "volume_Å3_per_atom": 34.65, "magnetic_order": "none", "dimensions_of_bonding": 3, "is_polar": false, "nearest_neighbours_Å": {"In–In": 2.98, "Sr–In": 3.33, "Ba–In": 3.77}, "neighbours": {"Ba": "9 In (3 at 3.77, 3 at 3.88 and 3 at 4.21 Å), 6 Sr (3 at 3.90 and 3 at 4.21 Å) and 1 Ba at 4.40 Å", "Sr1": "5 In (2 at 3.33 and 3 at 3.59 Å) and 6 Ba at 4.21 Å", "Sr2": "10 In (3 at 3.61, 6 at 3.68 and 1 at 3.72 Å), 3 Ba at 3.90 Å and 1 Sr at 3.92 Å", "In1": "5 Sr (3 at 3.59 and 2 at 3.72 Å) and 6 Ba at 4.21 Å", "In2": "3 In at 3.00 Å, 4 Sr (1 at 3.33 and 3 at 3.61 Å) and 3 Ba at 3.77 Å", "In3": "6 In (2 at 2.98, 2 at 3.00 and 2 at 3.24 Å), 4 Sr at 3.68 Å and 2 Ba at 3.88 Å [icosahedron]"}, "lowest_mixture_of_other_formulas": [{"formula": "SrIn", "space_group": "Fdd2", "share_of_atoms": 0.545, "formation_energy_eV_per_atom": -0.564, "structure_is_from": "the Materials Project"}, {"formula": "BaIn2", "space_group": "Imma", "share_of_atoms": 0.273, "formation_energy_eV_per_atom": -0.655, "structure_is_from": "the Materials Project"}, {"formula": "BaIn", "space_group": "Cmcm", "share_of_atoms": 0.182, "formation_energy_eV_per_atom": -0.579, "structure_is_from": "the Materials Project"}], "energy_above_that_mixture_meV_per_atom": 65}, "notes_on_the_results": {"notes": ["No lower state came from starting with parallel or opposed spins."]}, "run_times": {"relaxation_and_ground_state": ["The learned potential PET-MAD, first guess at the structure, which DFT may not use (11 atoms): 12 s on 4 vCPUs (AMD EPYC).", "r²SCAN single point, 6 runs (11 atoms): from 15 s (108 k-points, light settings) to 48 s (32 k-points, spin-polarised) on 4 vCPUs (Intel Xeon), summing to 3.4 min.", "r²SCAN single point, 3 runs (22 atoms, spin-polarised, light settings): from 24 s (72 k-points) to 35 s (54 k-points) on 16 vCPUs (Intel Xeon), summing to 91 s.", "r²SCAN relaxation (11 atoms, 144 k-points, 5 steps): 20 s on 16 vCPUs (Intel Xeon).", "r²SCAN single point with band energies (11 atoms, 196 k-points, bands at 84 k-points): 30 s on 16 vCPUs (Intel Xeon).", "Together these used 52 vCPU-minutes."]}}